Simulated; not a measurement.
{"material": "amorphous SiO₂/largely crystalline HfO₂ with an oxide layer of 50% Po and 50% Zr", "family": "dipole layers between amorphous silica and largely crystalline hafnia", "design": {"dopant": "Zr", "codopant": "Po", "share": 50}, "added_cations_1e14_per_cm2": {"Po": 3.63, "Zr": 3.63}, "method": "Learned potentials made this structure. NEP89 quenched the two films, and PET-MAD relaxed them, and then, with every mass set to 25 u, melted the middle of the stack at 5000 K, held it at 3200 K for 4.5 ps, cooled it to 1400 K in 9 ps and then to 100 K, and relaxed it. r²SCAN at 500 eV (PAW, Γ point, dipole correction) then relaxed it for up to 12 steps, towards 0.12 eV/Å. Atoms tagged 0 stayed where the potentials put them, and those tagged 2 moved as one body. The undoped stacks' and crystalline oxides' values were calculated beforehand in the DFT code, with the same PAW files. A threshold shift is the vacuum step of a blank, which is the same stack with a layer of HfO₂, less this stack's.", "check_against_measurements": "This method missed its check: for six elements, differences between mean shifts were 0.32 V off, where 0.25 was allowed and predicting no change gives 0.44. That supports a large change's direction, and not its size. The other quantities are unchecked. No measured shift was compared for Po. No measured shift was compared for Zr.", "limits": "There is no silicon channel, gate metal or fixed charge, and the layer was put at the interface by hand. The potentials have no explicit long-range electrostatics. PET-MAD's energies favour large dipoles more than r²SCAN's do, so it probably exaggerates differences between layers. The slab's free faces can set its gap. The melt's height is fixed by an assumed volume for each oxide, which the added thickness mostly repeats.", "note": "This is one small glass. Its step scatters from glass to glass by 0.6 to 1.2 V, depending on the layer, so only the mean of many is a prediction. A state's shares are as the DFT code divides it among the atoms, and another division would give other shares.", "zero_of_the_shifts": "The blank only adds HfO₂ to HfO₂, which should shift nothing, yet its vacuum step lies 0.26 ± 0.05 V from that of the stack with no layer, for an unknown cause. So the zero of these shifts is unsure by about that much, and those from the blank were mostly more negative than the measured ones.", "threshold_shift_of_all_cells_V": {"mean": -0.656, "standard_error": 0.065, "cells": 125, "mean_from_the_stack_with_no_layer": -0.385}, "r2SCAN": {"vacuum_step_hafnia_less_silica_eV": -0.533, "slab_gap_eV": 2.962, "highest_filled_state_shares": {"O": 0.95, "Si": 0.0, "Hf": 0.05, "Po": 0.0, "Zr": 0.0}, "lowest_empty_state_shares": {"O": 0.47, "Si": 0.04, "Hf": 0.0, "Po": 0.48, "Zr": 0.01}, "threshold_shift_V": -1.169, "largest_force_left_eV_per_angstrom": 0.624, "dopants": {"Po": {"effective_coordination_number": 3.72, "oxygen_bond_angstrom": 2.103, "share_of_its_oxygens_on_Si": 0.69, "share_of_its_oxygens_on_Hf": 0.25}, "Zr": {"effective_coordination_number": 4.92, "oxygen_bond_angstrom": 2.057, "share_of_its_oxygens_on_Si": 0.52, "share_of_its_oxygens_on_Hf": 0.52}}, "Si_O_Si_bridges": 37, "oxygens_on_one_Si": 22, "O_O_bonds": 0}, "structure_from_the_learned_potentials": {"cell_angstrom": [10.5, 10.5, 29.0], "elements": "O O O O O Si Si Si Si O Si Si O O O O O O O O Si Si O O Si Si O O O O Si O O Si Si O O Si O O Si Si Si Si O Si O O O O O O Si Si O O O Si O O O O O Si O O O O O Si O O Hf O Hf Hf Hf Hf O O O O O O O O O O O Hf O O O O O O O O O O O O O O Hf Hf Hf O O O O O Hf Hf Hf O O O O O Hf Hf Hf Hf Hf Hf O Hf O Hf Hf O O O O O Hf Hf O O Hf O O O O O O O Po O Zr Po Zr O O O O Zr O O O O O Po O Po Zr O", "tags": "011010011110010011100101011000111100001111111011100001110000000000111001221111211121211221222121121212211212212121211212122122221122111121222112111111111111111111111111", "positions_angstrom": [[1.5, 6.109, 8.419], [3.002, 6.864, 12.235], [3.222, 3.363, 11.079], [9.453, 1.032, 5.092], [10.228, 10.01, 11.787], [4.208, 8.184, 6.097], [9.647, 2.476, 5.887], [9.954, 6.065, 13.724], [0.807, 0.268, 12.735], [4.22, 10.229, 10.998], [8.137, 4.9, 9.221], [3.072, 6.487, 8.285], [7.533, 4.379, 7.788], [9.689, 5.556, 12.096], [8.498, 3.562, 5.473], [2.8, 2.696, 7.411], [2.037, 1.59, 9.584], [4.344, 8.848, 13.846], [4.945, 5.214, 11.758], [9.347, 2.106, 7.45], [7.524, 4.675, 6.202], [9.716, 3.995, 11.534], [7.769, 8.031, 7.53], [2.751, 6.789, 15.586], [6.704, 9.218, 7.56], [0.089, 6.843, 8.747], [1.978, 9.425, 15.419], [3.265, 4.152, 5.327], [8.193, 6.123, 5.817], [9.105, 8.671, 5.29], [6.963, 0.208, 14.803], [4.023, 6.245, 19.332], [9.309, 0.196, 9.55], [6.795, 3.612, 16.911], [9.963, 10.041, 5.603], [0.976, 9.902, 5.084], [5.645, 8.907, 6.375], [2.952, 1.328, 8.276], [6.589, 0.594, 10.31], [6.372, 0.183, 13.188], [9.628, 9.347, 10.436], [4.226, 6.609, 11.267], [1.842, 2.55, 10.868], [4.758, 3.64, 11.456], [9.556, 5.687, 9.18], [2.338, 2.895, 5.854], [1.536, 1.577, 12.107], [3.713, 6.599, 9.755], [7.076, 5.961, 9.87], [3.351, 7.867, 7.45], [0.69, 3.065, 5.722], [9.98, 10.101, 7.225], [4.397, 5.188, 5.965], [5.226, 10.424, 9.733], [5.814, 9.136, 8.934], [5.909, 3.18, 10.41], [5.934, 4.643, 5.762], [2.359, 10.478, 5.699], [3.961, 5.355, 7.533], [3.424, 9.337, 5.277], [2.252, 0.192, 7.331], [2.692, 1.472, 5.104], [4.458, 0.77, 8.539], [8.807, 7.499, 6.424], [10.143, 7.243, 7.287], [4.354, 6.725, 5.35], [9.236, 3.018, 12.718], [8.549, 3.772, 10.356], [5.218, 2.645, 12.706], [9.003, 0.622, 8.007], [7.481, 0.161, 7.577], [0.948, 5.044, 18.312], [3.923, 4.968, 23.487], [5.073, 3.217, 23.912], [7.374, 8.48, 19.534], [7.634, 1.428, 19.563], [2.45, 4.862, 19.638], [10.276, 9.886, 19.066], [10.323, 3.227, 23.916], [1.33, 0.001, 20.263], [3.336, 7.943, 17.668], [1.938, 1.804, 17.957], [2.631, 3.225, 23.863], [7.902, 7.075, 17.889], [5.394, 4.968, 22.098], [10.392, 2.445, 16.464], [3.286, 4.573, 17.323], [5.393, 8.47, 22.096], [10.32, 10.226, 23.911], [0.002, 3.152, 18.452], [7.878, 10.224, 23.862], [7.92, 8.474, 21.904], [5.394, 1.472, 22.093], [0.249, 9.969, 17.147], [2.628, 10.222, 23.859], [8.318, 10.125, 18.649], [5.641, 0.454, 15.72], [2.672, 1.477, 21.904], [1.38, 3.128, 20.161], [2.671, 8.476, 21.899], [1.182, 8.316, 18.708], [5.07, 10.221, 23.909], [5.068, 6.719, 23.911], [10.16, 7.039, 16.681], [4.265, 6.284, 16.942], [1.259, 10.227, 22.386], [2.884, 8.096, 19.736], [7.922, 4.973, 21.906], [10.319, 6.723, 23.912], [5.803, 6.759, 15.802], [7.876, 6.727, 23.862], [8.49, 6.644, 14.18], [6.512, 3.221, 22.386], [2.91, 1.449, 19.727], [1.262, 3.227, 22.388], [6.516, 6.678, 20.27], [9.392, 8.048, 19.676], [7.923, 1.476, 21.905], [1.584, 6.594, 20.355], [7.88, 3.224, 23.863], [9.745, 6.359, 18.531], [3.921, 8.47, 23.484], [9.171, 8.474, 23.49], [1.376, 8.058, 16.717], [6.508, 6.72, 22.387], [9.174, 4.973, 23.49], [2.627, 6.726, 23.855], [3.926, 1.47, 23.487], [9.074, 4.483, 18.774], [1.158, 0.821, 15.95], [6.51, 10.222, 22.386], [0.143, 8.476, 22.1], [7.61, 9.281, 15.221], [3.672, 9.974, 19.438], [7.95, 1.472, 14.74], [7.989, 4.164, 15.961], [9.175, 1.476, 23.491], [5.682, 4.848, 19.787], [0.144, 1.479, 22.1], [2.672, 4.97, 21.902], [1.257, 6.724, 22.383], [8.197, 8.633, 10.812], [7.282, 2.359, 17.817], [0.142, 4.975, 22.098], [0.63, 3.622, 10.826], [5.514, 3.264, 15.967], [0.224, 0.794, 14.156], [6.577, 10.28, 20.315], [7.353, 6.98, 11.629], [6.654, 3.182, 20.296], [9.253, 3.05, 14.868], [7.007, 1.924, 11.768], [7.659, 7.408, 15.907], [9.653, 1.569, 19.391], [5.466, 7.686, 11.428], [2.052, 9.717, 12.824], [2.872, 1.683, 15.382], [2.477, 7.868, 13.841], [0.048, 8.165, 9.735], [10.343, 4.719, 14.494], [0.548, 7.242, 13.759], [3.982, 3.498, 19.806], [5.995, 8.78, 17.966], [4.576, 10.006, 17.335], [6.083, 4.817, 17.854], [4.127, 0.142, 13.07], [3.81, 2.732, 16.762], [4.553, 1.465, 18.218]]}, "structure_after_r2SCAN": {"cell_angstrom": [10.5, 10.5, 29.0], "elements": "O O O O O Si Si Si Si O Si Si O O O O O O O O Si Si O O Si Si O O O O Si O O Si Si O O Si O O Si Si Si Si O Si O O O O O O Si Si O O O Si O O O O O Si O O O O O Si O O Hf O Hf Hf Hf Hf O O O O O O O O O O O Hf O O O O O O O O O O O O O O Hf Hf Hf O O O O O Hf Hf Hf O O O O O Hf Hf Hf Hf Hf Hf O Hf O Hf Hf O O O O O Hf Hf O O Hf O O O O O O O Po O Zr Po Zr O O O O Zr O O O O O Po O Po Zr O", "tags": "011010011110010011100101011000111100001111111011100001110000000000111001221111211121211221222121121212211212212121211212122122221122111121222112111111111111111111111111", "positions_angstrom": [[1.5, 6.109, 8.419], [2.855, 6.708, 12.03], [3.205, 3.315, 11.024], [9.453, 1.032, 5.092], [10.153, 9.986, 11.76], [4.208, 8.184, 6.097], [9.647, 2.476, 5.887], [9.789, 5.689, 13.779], [0.778, 0.203, 12.671], [4.197, 10.198, 11.007], [8.138, 4.871, 9.226], [3.072, 6.487, 8.285], [7.533, 4.379, 7.788], [9.682, 5.329, 12.108], [8.498, 3.562, 5.473], [2.8, 2.696, 7.411], [2.012, 1.524, 9.566], [4.164, 8.549, 13.769], [4.884, 5.11, 11.824], [9.347, 2.106, 7.45], [7.524, 4.675, 6.202], [9.665, 3.807, 11.474], [7.769, 8.031, 7.53], [2.595, 6.411, 15.213], [6.704, 9.218, 7.56], [0.083, 6.84, 8.747], [1.762, 9.009, 15.281], [3.265, 4.152, 5.327], [8.193, 6.123, 5.817], [9.105, 8.671, 5.29], [6.859, -0.318, 14.68], [3.418, 5.575, 19.098], [9.299, 0.195, 9.542], [6.668, 3.004, 16.712], [9.963, 10.041, 5.603], [0.976, 9.902, 5.084], [5.645, 8.907, 6.375], [2.952, 1.328, 8.276], [6.572, 0.566, 10.285], [6.252, -0.168, 13.069], [9.583, 9.326, 10.401], [4.211, 6.488, 11.24], [1.846, 2.47, 10.854], [4.721, 3.53, 11.522], [9.532, 5.707, 9.194], [2.338, 2.895, 5.854], [1.587, 1.489, 12.098], [3.805, 6.55, 9.703], [7.066, 5.873, 9.943], [3.351, 7.867, 7.45], [0.69, 3.065, 5.722], [9.98, 10.101, 7.225], [4.397, 5.188, 5.965], [5.194, 10.388, 9.738], [5.8, 9.115, 8.922], [5.944, 3.117, 10.546], [5.934, 4.643, 5.762], [2.359, 10.478, 5.699], [3.961, 5.355, 7.533], [3.424, 9.337, 5.277], [2.252, 0.192, 7.331], [2.692, 1.472, 5.104], [4.458, 0.77, 8.539], [8.807, 7.499, 6.424], [10.143, 7.243, 7.287], [4.354, 6.725, 5.35], [9.127, 2.736, 12.563], [8.554, 3.68, 10.26], [5.073, 2.45, 12.735], [9.003, 0.622, 8.007], [7.481, 0.161, 7.577], [0.52, 4.241, 17.933], [3.349, 4.161, 23.18], [4.499, 2.41, 23.605], [6.886, 7.711, 19.288], [7.093, 0.648, 19.319], [1.887, 4.17, 19.357], [9.708, 9.248, 18.677], [9.749, 2.42, 23.609], [0.919, -1.03, 19.91], [2.763, 7.41, 17.407], [1.833, 0.87, 17.751], [2.057, 2.418, 23.556], [7.546, 6.399, 17.753], [4.82, 4.161, 21.791], [10.163, 1.896, 16.437], [3.101, 4.098, 16.759], [4.818, 7.663, 21.788], [9.746, 9.419, 23.604], [-0.722, 2.55, 18.396], [7.304, 9.417, 23.554], [7.346, 7.667, 21.597], [4.82, 0.664, 21.786], [-0.17, 9.368, 16.784], [2.054, 9.414, 23.551], [7.725, 9.426, 18.235], [5.473, -0.214, 15.532], [2.098, 0.67, 21.596], [0.835, 2.397, 19.861], [2.096, 7.668, 21.592], [0.508, 7.48, 18.24], [4.496, 9.413, 23.601], [4.494, 5.911, 23.604], [9.618, 6.41, 16.387], [3.944, 5.873, 16.653], [0.684, 9.42, 22.078], [2.154, 7.528, 19.406], [7.347, 4.166, 21.599], [9.745, 5.916, 23.605], [5.577, 6.107, 15.548], [7.302, 5.92, 23.554], [8.238, 6.154, 14.011], [5.938, 2.414, 22.079], [2.623, 0.643, 19.502], [0.688, 2.42, 22.08], [5.977, 5.932, 19.97], [8.908, 7.523, 19.471], [7.349, 0.669, 21.598], [0.85, 5.859, 19.988], [7.306, 2.417, 23.556], [9.474, 5.836, 18.367], [3.347, 7.662, 23.177], [8.597, 7.666, 23.182], [0.864, 7.461, 16.234], [5.934, 5.913, 22.08], [8.6, 4.166, 23.183], [2.053, 5.918, 23.547], [3.352, 0.663, 23.18], [8.678, 4.05, 18.915], [1.006, 0.325, 15.926], [5.935, 9.415, 22.079], [-0.431, 7.668, 21.792], [7.475, 8.714, 14.976], [3.323, 9.248, 19.184], [7.853, 0.963, 14.637], [7.831, 3.62, 15.757], [8.601, 0.669, 23.183], [5.182, 4.143, 19.488], [-0.43, 0.672, 21.793], [2.098, 4.163, 21.594], [0.683, 5.917, 22.076], [8.172, 8.587, 10.763], [7.392, 1.885, 17.657], [-0.432, 4.167, 21.79], [0.6, 3.485, 10.8], [5.417, 2.433, 15.848], [0.149, 0.734, 14.067], [6.056, 9.483, 20.016], [7.325, 6.956, 11.644], [6.033, 2.389, 19.986], [9.211, 2.524, 14.748], [6.897, 1.739, 11.855], [7.397, 6.834, 15.79], [9.16, 0.747, 19.244], [5.435, 7.572, 11.47], [1.954, 9.593, 12.761], [2.796, 1.137, 15.338], [2.332, 7.669, 13.647], [0.042, 8.162, 9.731], [10.204, 4.299, 14.456], [0.32, 6.952, 14.018], [3.434, 2.754, 19.172], [5.478, 7.872, 17.627], [4.247, 9.376, 17.114], [5.824, 4.11, 17.65], [4.084, -0.072, 13.141], [3.691, 2.204, 16.763], [4.55, 0.698, 18.13]]}, "run_times": ["melt and quench of 2 cells with the learned potential PET-MAD, 64 runs (168 atoms): 2,238 to 5,325 s each on 4 vCPUs (AMD EPYC, Intel Xeon).", "r²SCAN relaxation, 127 runs (168 atoms): 553 to 5,381 s each on 16 vCPUs (AMD EPYC, Intel Xeon).", "HSE06 single point, 4 runs (168 atoms): 785 to 1,457 s each on 16 vCPUs (AMD EPYC, Intel Xeon)."]}